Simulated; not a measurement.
{"formula": "C12H8Cl3NO2S", "space_group": "P-1", "property": "band gap under pressure", "method": {"name": "r²SCAN+rVV10, from cells of slightly less and more volume with the shape and atoms relaxed, at 0 K", "program": "dft", "known_error": "In our tests of r²SCAN on nine mostly stiff crystals without moments, the gap's dE/d ln V was on average 1.0 eV from the measured one and its dE/dP 7 meV per GPa, though a soft crystal's error per GPa can be many times that."}, "notes": ["Its molecules, chains or layers are only weakly bound to one another, so the modulus, and any slope per GPa, is rough.", "The remaining notes are on the crystal's structure and ground state.", "In a crystal of molecules, the gap in r²SCAN+rVV10 was typically 35 to 45% narrower than by G₀W₀ in our tests."], "caution": "Some of these results are doubtful; see the notes after them.", "structure": {"cell": {"a": 6.258, "b": 10.228, "c": 11.288, "alpha": 68.95, "beta": 78.7, "gamma": 77.91}, "sites": [["C", "2i", 0.0128, 0.2929, 0.0126], ["C", "2i", 0.0379, 0.7624, 0.1706], ["C", "2i", 0.0434, 0.9616, 0.6485], ["C", "2i", 0.064, 0.2995, 0.3263], ["C", "2i", 0.0917, 0.7736, 0.0425], ["C", "2i", 0.1237, 0.3177, 0.7552], ["C", "2i", 0.1528, 0.7268, 0.6341], ["C", "2i", 0.1725, 0.0655, 0.3144], ["C", "2i", 0.1765, 0.3711, 0.9377], ["C", "2i", 0.2061, 0.8565, 0.6231], ["C", "2i", 0.2281, 0.1955, 0.2995], ["C", "2i", 0.2337, 0.3847, 0.8084], ["H", "2i", 0.0346, 0.7156, 0.8879], ["H", "2i", 0.0834, 0.064, 0.6365], ["H", "2i", 0.1246, 0.8119, 0.2128], ["H", "2i", 0.1063, 0.4011, 0.3152], ["H", "2i", 0.2614, 0.4231, 0.9788], ["H", "2i", 0.3236, 0.5998, 0.5229], ["H", "2i", 0.3749, 0.8758, 0.591], ["H", "2i", 0.3952, 0.2172, 0.2657], ["O", "2i", 0.3948, 0.588, 0.3479], ["O", "2i", 0.4963, 0.5498, 0.8024], ["N", "2i", 0.324, 0.6226, 0.6038], ["S", "2i", 0.4371, 0.4919, 0.7169], ["Cl", "2i", 0.1774, 0.3355, 0.5945], ["Cl", "2i", 0.2949, 0.8725, 0.951], ["Cl", "2i", 0.379, 0.9312, 0.2906]], "relaxed_in": "r²SCAN+rVV10", "starting_structure": "a measured one from the Crystallography Open Database"}, "values": {"gap_slope_with_pressure_meV_per_GPa": -80.9, "gap_slope_with_log_volume_eV": 0.84, "least_direct_gap_slope_with_log_volume_eV": 0.98, "hydrostatic_bulk_modulus_GPa": 10.4}, "ground_state": {"method": "r²SCAN+rVV10", "program": "dft", "energy_above_hull_meV_per_atom": 303, "band_gap_eV": 3.95, "magnetic_order": "none"}, "notes_on_the_results": {"notes": ["With 2% less and more volume (steps of 0.02 in ln V), and the shape and atoms relaxed, the pressure changes by +0.23 and −0.19 GPa, which is a bulk modulus of 10.4 GPa. Each 1% of volume changes a by 0.34%, b by 0.30% and c by 0.50%, and the angles too.", "The r²SCAN+rVV10 gap changes by −18 meV when squeezed and by +15 meV when stretched, so dE/d ln V is 0.84 eV and dE/dP is −80.9 meV per GPa.", "The least direct gap changes by −21 meV when squeezed and by +18 meV when stretched, so its dE/d ln V is 0.98 eV and its dE/dP is −94.0 meV per GPa.", "A slope of under 1 eV in the volume is within the method's error, so even its sign is unsure.", "The remaining notes are on the crystal's structure and ground state.", "Its volume ends 8% smaller than in the measured structure from which it began. The calculation leaves out thermal and zero-point expansion."]}, "run_times": {"this_property": ["r²SCAN+rVV10 relaxation in a fixed cell, 11 runs (54 atoms, 72 k-points): from 23 s (3 steps) to 3.9 min (9 steps) on 16 vCPUs, summing to 22 min.", "r²SCAN+rVV10 single point with band energies, 3 runs (54 atoms, bands at 51 k-points): from 12 s to 43 s (both of those: 16 k-points) on 16 vCPUs, summing to 85 s.", "Together these used 6.2 vCPU-hours."]}}